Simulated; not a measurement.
{"formula": "MnUSe3", "space_group": "Cmcm", "property": "magnetic ordering temperature, exchange couplings and magnons", "method": {"name": "r²SCAN fit to collinear orders' energies, with a classical Monte Carlo", "program": "The DFT code and UppASD 6.0.2", "known_error": "On insulators in our tests, it came within a quarter of the measured ordering temperature for 8 of 17, and was mostly too high."}, "notes": ["These values belong to the calculated collinear order, which may well not be the real one, and another order would have others.", "The couplings are from the energies of collinear orders, with the relaxed crystal held. 23 runs were made, in cells of up to 20 atoms. The k-meshes have 40 to 96 points.", "The Curie–Weiss temperature is much rougher than an ordering temperature, and can have the wrong sign where couplings compete.", "For Cr, Mn, Fe and Ni, r²SCAN's couplings are about 1.2 to 2.2 times too strong (judging by Alaei et al., arXiv:2504.15764). Classical spins order too low, which partly hides that in the temperature.", "The remaining notes are on the crystal's structure and ground state.", "A partly filled 5f shell has several states in r²SCAN, and a calculation can end in one that is up to 0.1 eV per atom above the lowest, with another gap and another ranking of the magnetic orders.", "The ground state's moments on uranium are the spins alone, without the orbital moments that spin–orbit coupling brings. The real moments on uranium, and their order, may be quite different, or they may vanish.", "r²SCAN puts the filled 5f levels of uranium too high and the empty ones too low, so the real gap may be much wider than r²SCAN's.", "The ground state's two gaps alone don't show whether spin–orbit coupling has inverted the bands.", "With spin–orbit coupling a gap in r²SCAN is usually too narrow, unless the bands are inverted, so it needn't be nearer the real one than the gap without.", "r²SCAN can choose the wrong magnetic order, or give one to a crystal that really has none."], "caution": "Some of these results are doubtful; see the notes after them.", "structure": {"cell": {"a": 3.937, "b": 12.617, "c": 9.317}, "sites": [["Mn", "4a", 0, 0, 0], ["U", "4c", 0, 0.2484, 0.25], ["Se", "4c", 0, 0.913, 0.25], ["Se", "8f", 0, 0.3564, 0.5605]], "relaxed_in": "r²SCAN", "starting_structure": "a measured one from the Crystallography Open Database"}, "values": {"neel_temperature_K": null}, "measured": ["The measured Curie temperature is 62 K (Ijjaali et al., Journal of Solid State Chemistry, 2004)."], "ground_state": {"method": "r²SCAN", "program": "dft", "energy_above_hull_meV_per_atom": 7, "magnetic_order": "antiferromagnetic", "kind_of_order_is_decided_in_this_method": false}, "notes_on_the_results": {"notes": ["Because of the f moments of U, none of the figures below is given as a value.", "They are fitted to E = −Σ J e·e over pairs of unit vectors, so a positive J favours parallel spins. There are 14 couplings, out to 7.9 Å, which take in those of longer bonds. Of the couplings, 9 are too small to tell from none, and taken as none. The fit has no separate term for 2 bonds within that reach. The fit misses the energies by 3.3 meV per spin, where those energies span 66 meV per spin. With only 7 of the couplings it misses by 3.7, so the others may be standing in for something else, and the results are rough. The spins are Mn 5.0 and U 2.0 μB, by the orders' net moments. Spin–orbit coupling is left out, and the functional describes the f moments of U badly, so what follows may be far from the truth.", "The chief couplings in meV, each with the first atom's number of such neighbours and how their spins lie: Mn–U +4.7 (4 at 4.40 Å, half opposed), +8.3 (2 at 7.66 Å, half opposed), +4.9 (4 at 7.92 Å, half opposed); Mn–Mn −28.1 (2 at 4.66 Å, opposed); U–U −2.6 (4 at 5.06 Å, opposed).", "All of one atom's couplings add up to: Mn +56.1, U +10.5 meV. In such a sum each counts as positive where it favours this order. In the model, parallel spins lie 5.8 meV per spin above this order, with the structure held.", "Cooled in UppASD, the model ends in a spiral or canted state, 8.5 meV per spin below this order. That gain is 33.8% of the cooled state's energy. In that state the Mn–U pairs at 7.66 Å that are opposed in this order have a mean cosine of +0.87, and the Mn–U pairs at 7.92 Å that are opposed in this order have a mean cosine of +0.87.", "In a classical Monte Carlo (UppASD) the cooled state orders at 95 K, against 222 K in mean field. That state isn't the collinear order that was calculated. The Curie–Weiss temperature is −45 K.", "With the same couplings, quantum spins that all had one S would have mean-field and Curie–Weiss temperatures (S + 1)/S times as large as these classical ones. But the model's moments differ in size, and if the real spins do too, no such factor holds.", "The remaining notes are on the crystal's structure and ground state.", "The magnetic order is undecided, since the lowest states are too close to rank with confidence.", "The gap depends on the order: in r²SCAN and on the same k-points, another state, with a net moment of 2.0 μB per formula unit, has a gap that is 0.08 eV narrower."]}, "run_times": {"this_property": ["r²SCAN single point, 21 runs (spin-polarised): from 25 s to 8.2 min (both of those: 20 atoms, 48 k-points) on 16 vCPUs (AMD EPYC), summing to 79 min.", "r²SCAN single point, 2 runs (10 atoms, 96 k-points, spin-polarised): 59 to 64 s each on 4 vCPUs (AMD EPYC).", "UppASD, classical Heisenberg Monte Carlo temperature scan with the model's ground state (4 spins and 26 couplings per cell, supercells of some thousands of spins): 23 s on 16 vCPUs (Intel Xeon).", "Together these used 21 vCPU-hours."]}}